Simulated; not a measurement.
{"formula": "Tb2Rh3Sn5", "space_group": "Cmc2_1", "property": "electric field gradients and quadrupole couplings", "method": {"name": "r²SCAN", "program": "our DFT code", "known_error": "In our tests on 74 crystals, 83 quadrupole couplings of various elements lay typically 10% from the measured ones, and within 25% four times in five, though small ones can be far off."}, "notes": ["The gradients are for atoms at rest. Vzz is the tensor's principal value of largest size. A site's number counts its element's sites in the structure's order.", "Spin–orbit coupling is left out, which can move the gradients at and beside Sn. In our tests it moved some heavy elements' by next to nothing, and Bi's in Bi₂Se₃ by over half.", "In our tests on five metals of lanthanides with 4f in the core, each relaxed in both codes, our DFT code's and VASP's gradients at atoms other than the lanthanide and Pt differed by up to a quarter, and small ones and their asymmetries by more.", "The remaining notes are on the crystal's structure and ground state.", "Tb is calculated as trivalent, with its 4f electrons held in the core, so their moment and levels are left out. Its PAW file is pslibrary's, regenerated with an added f projector that was set by agreement with VASP.", "The ground state's values with spin–orbit coupling are our DFT code's without it, plus the changes that VASP finds in r²SCAN, since our DFT code can't add it with our PAW files that hold 4f electrons in the core."], "caution": "Some of these results are doubtful; see the notes after them.", "structure": {"cell": {"a": 4.414, "b": 26.386, "c": 7.22}, "sites": [["Tb", "4a", 0, 0.0246, 0], ["Tb", "4a", 0, 0.3282, 0.0212], ["Rh", "4a", 0, 0.1064, 0.7457], ["Rh", "4a", 0, 0.2776, 0.529], ["Rh", "4a", 0, 0.4494, 0.7778], ["Sn", "4a", 0, 0.0962, 0.3754], ["Sn", "4a", 0, 0.2053, 0.8145], ["Sn", "4a", 0, 0.2101, 0.2417], ["Sn", "4a", 0, 0.3799, 0.4931], ["Sn", "4a", 0, 0.4525, 0.1615]], "relaxed_in": "r²SCAN", "starting_structure": "a calculated one from the Materials Project"}, "values": {"sites": {"Tb1": {"Vzz_1e21_V_per_m2": null}, "Tb2": {"Vzz_1e21_V_per_m2": null}, "Rh1": {"Vzz_1e21_V_per_m2": 4.29, "asymmetry": 0.3, "Vzz_axis": "towards a neighbouring Sn"}, "Rh2": {"Vzz_1e21_V_per_m2": -0.89, "asymmetry": 0.88, "Vzz_axis": "along a"}, "Rh3": {"Vzz_1e21_V_per_m2": 2.23, "asymmetry": 0.33, "Vzz_axis": "at 82° to its shortest bond (to Sn)"}, "Sn1": {"Vzz_1e21_V_per_m2": 21.4, "asymmetry": 0.09}, "Sn2": {"Vzz_1e21_V_per_m2": 7.23, "asymmetry": 0.22}, "Sn3": {"Vzz_1e21_V_per_m2": 12.2, "asymmetry": 0.35}, "Sn4": {"Vzz_1e21_V_per_m2": -10.9, "asymmetry": 0.92}, "Sn5": {"Vzz_1e21_V_per_m2": 6.24, "asymmetry": 0.17}}}, "ground_state": {"method": "r²SCAN", "program": "our DFT code", "energy_above_hull_meV_per_atom": 0, "magnetic_order_without_4f_moments": "none"}, "notes_on_the_results": {"notes": ["In 10²¹ V/m², Vzz comes out as −5.19 (asymmetry 0.87) at Tb1 and +8.08 (asymmetry 0.73) at Tb2. That isn't given as a value, since the 4f electrons are frozen as a round shell, which leaves out their own gradient.", "At Rh2, a coarser mesh of k-points changes the gradient by 24%.", "By Löwdin's projections, Rh1's d orbitals hold 8.49 electrons, and dxy + dx²−y² − (dxz + dyz)/2 − dz² is +0.05, with z along the axis of Vzz; Rh2's d orbitals hold 8.51 electrons, and dxy + dx²−y² − (dxz + dyz)/2 − dz² is +0.01, with z along the axis of Vzz; Rh3's d orbitals hold 8.48 electrons, and dxy + dx²−y² − (dxz + dyz)/2 − dz² is +0.03, with z along the axis of Vzz. These counts move charge from anions to cations, so they compare only between sites with like neighbours, and to about 0.03 electron. A positive imbalance makes Vzz more positive, but uneven p orbitals, which aren't counted, often outweigh it.", "At Sn1, Sn2, Sn3, Sn4 and Sn5, a coarser mesh of k-points may change the gradient by up to a quarter, or by 0.04 × 10²¹ V/m² where it is small.", "Where the asymmetry is near 1, Vzz's sign and axis say little."]}, "run_times": {"this_property": ["Our DFT code, r²SCAN single point with electric field gradients, 2 runs (20 atoms): 46 s (288 k-points) and 82 s (450 k-points) on 16 vCPUs (AMD EPYC).", "Our DFT code, r²SCAN single point (20 atoms, 288 k-points): 1.7 min on 16 vCPUs (Intel Xeon).", "Together these used 62 vCPU-minutes."]}}